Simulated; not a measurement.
{"formula": "ErAu", "space_group": "Pm-3m", "property": "Mössbauer parameters", "of": {"nucleus": "197Au"}, "method": {"name": "r²SCAN", "program": "our DFT code", "known_error": "In our tests on ten salts, and no alloy, its splittings missed the measured ones by 0.4 mm/s on average, and by as much where they were small."}, "notes": ["The parameters are for atoms at rest. They are calculated with harder PAW data than usual. Velocities are for the γ ray of 77.3 keV.", "The line was fitted to shifts from −1.47 to +2.45 mm/s, so one outside that range may be further off.", "The values leave out spin–orbit coupling.", "The remaining notes are on the crystal's structure and ground state.", "A real form can lie above another if it is made at high pressure or temperature. DFT can also misrank two forms, as r²SCAN puts rutile above anatase, and hcp Co above bcc.", "Er is calculated as trivalent, with its 4f electrons held in the core, so their moment and levels are left out. Its PAW file is pslibrary's, regenerated with an added f projector that was set by agreement with VASP.", "The ground state's values with spin–orbit coupling are our DFT code's without it, plus the changes that VASP finds in r²SCAN, since our DFT code can't add it with our PAW files that hold 4f electrons in the core."], "values": {"sites": {"Au": {"isomer_shift_mm_per_s": null, "quadrupole_splitting_mm_per_s": 0}}}, "structure": {"cell": {"a": 3.537}, "sites": [["Er", "1a", 0, 0, 0], ["Au", "1b", 0.5, 0.5, 0.5]], "relaxed_in": "r²SCAN", "starting_structure": "a measured one from the Crystallography Open Database"}, "ground_state": {"method": "r²SCAN", "program": "our DFT code", "energy_above_hull_meV_per_atom": 32, "magnetic_order_without_4f_moments": "none"}, "notes_on_the_results": {"notes": ["At Au the isomer shift comes out as +6.15 mm/s.", "By Löwdin's projections, Au's d orbitals hold 9.57 electrons. These counts move charge from anions to cations, so they compare only between sites with like neighbours, and to about 0.03 electron.", "The isomer shift is against a source in Pt, from the density at the nucleus by a straight line that is fitted to the measured shifts of 12 sites. It misses those by nearly a fifth of their range, so the shift isn't given as a value. Any hyperfine field from the 4f moments of Er is left out.", "The remaining notes are on the crystal's structure and ground state.", "The crystal lies 32 meV per atom above another structure of this formula, one from the Materials Project in space group Cmcm."]}, "run_times": {"this_property": ["Our DFT code, r²SCAN single point with electric field gradients, 2 runs (2 atoms, 800 eV cutoff): 15 s (8,192 k-points) and 29 s (21,296 k-points) on 4 vCPUs (AMD EPYC).", "Our DFT code, r²SCAN single point (2 atoms, 4,394 k-points): 6 s on 4 vCPUs (AMD EPYC).", "Together these used 3.3 vCPU-minutes."]}}